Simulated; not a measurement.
{"formula": "Ba5In2Bi6", "space_group": "Pbam", "property": "electric field gradients and quadrupole couplings", "method": {"name": "r²SCAN+rVV10", "program": "dft", "known_error": "In our tests on 74 crystals, 83 quadrupole couplings of various elements lay typically 10% from the measured ones, and within 25% four times in five, though small ones can be far off."}, "notes": ["The gradients are for atoms at rest. Vzz is the tensor's principal value of largest size. A coupling is the size of eQVzz/h, for the isotope's tabulated quadrupole moment Q (Stone, IAEA, INDC(NDS)-0833, 2021, and for Bi arXiv:2503.19488). A site's number counts its element's sites in the structure's order. The gradients are calculated with harder PAW data than usual, which can change the gradients at elements other than Bi by about a tenth.", "Spin–orbit coupling is left out, which can move the gradients at and beside In and Bi. In our tests it moved some heavy elements' by next to nothing, and Bi's in Bi₂Se₃ by over half."], "caution": "Some of these results are doubtful; see the notes after them.", "structure": {"cell": {"a": 13.564, "b": 15.592, "c": 4.903}, "sites": [["Ba", "2a", 0, 0, 0], ["Ba", "4g", 0.0876, 0.2496, 0], ["Ba", "4g", 0.1694, 0.5211, 0], ["In", "4h", 0.1728, 0.7116, 0.5], ["Bi", "4g", 0.1647, 0.8206, 0], ["Bi", "4h", 0.0181, 0.4039, 0.5], ["Bi", "4h", 0.1561, 0.0939, 0.5]], "relaxed_in": "r²SCAN+rVV10", "starting_structure": "a calculated one from the Alexandria database"}, "values": {"sites": {"Ba1": {"Vzz_1e21_V_per_m2": -3.79, "asymmetry": 0.61, "isotope": "137Ba", "quadrupole_coupling_size_MHz": 21.6, "highest_NQR_line_MHz": 11.4}, "Ba2": {"Vzz_1e21_V_per_m2": -3.05, "asymmetry": 0.98, "isotope": "137Ba", "quadrupole_coupling_size_MHz": 17.4, "highest_NQR_line_MHz": 10.0}, "Ba3": {"Vzz_1e21_V_per_m2": 6.21, "asymmetry": 0.42, "isotope": "137Ba", "quadrupole_coupling_size_MHz": 35.4, "highest_NQR_line_MHz": 18.2}, "In": {"Vzz_1e21_V_per_m2": 8.34, "asymmetry": 0.18, "isotope": "115In", "quadrupole_coupling_size_MHz": 156, "highest_NQR_line_MHz": 25.9}, "Bi1": {"Vzz_1e21_V_per_m2": -82.8, "asymmetry": 0.44, "Vzz_axis": "along a", "isotope": "209Bi", "quadrupole_coupling_size_MHz": 845, "highest_NQR_line_MHz": 139}, "Bi2": {"Vzz_1e21_V_per_m2": 87.7, "asymmetry": 0.87, "Vzz_axis": "along b (towards a neighbouring Bi)", "isotope": "209Bi", "quadrupole_coupling_size_MHz": 895, "highest_NQR_line_MHz": 140}, "Bi3": {"Vzz_1e21_V_per_m2": 59.6, "asymmetry": 0.34, "Vzz_axis": "towards a neighbouring In", "isotope": "209Bi", "quadrupole_coupling_size_MHz": 608, "highest_NQR_line_MHz": 100}}}, "ground_state": {"method": "r²SCAN+rVV10", "program": "dft", "energy_above_hull_meV_per_atom": 0, "magnetic_order": "none"}, "notes_on_the_results": {"notes": ["By Löwdin's projections, Bi1's p orbital along the axis of Vzz holds 1.43 electrons, and the two across it 1.08 each on average; Bi2's p orbital along the axis of Vzz holds 0.92 electrons, and the two across it 1.33 each on average; Bi3's p orbital along the axis of Vzz holds 1.09 electrons, and the two across it 1.36 each on average. These counts move charge from anions to cations, so they compare only between sites with like neighbours, and to about 0.03 electron. In our tests such counts followed large changes of a gradient, but not always those of about 10%.", "At Ba1, Ba2, Ba3 and In, a coarser mesh of k-points may change the gradient by up to a quarter, or by 0.04 × 10²¹ V/m² where it is small.", "Where the asymmetry is near 1, Vzz's sign and axis say little.", "The remaining notes are on the crystal's structure and ground state.", "The ground state's bands, in r²SCAN+rVV10, touch or overlap only slightly, and that functional can close a real gap.", "Spin–orbit coupling takes the ground state's density of states at the Fermi level from 0.04 to 0.07 per eV per atom."]}, "run_times": {"this_property": ["r²SCAN+rVV10 single point with electric field gradients, 2 runs (26 atoms, 800 eV cutoff): 4.7 min (48 k-points) and 8.9 min (96 k-points) on 16 vCPUs (Intel Xeon).", "r²SCAN+rVV10 single point (26 atoms, 80 k-points): 73 s on 16 vCPUs (AMD EPYC).", "Together these used 3.9 vCPU-hours."]}}